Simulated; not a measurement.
{"formula": "CsErZnSe3", "space_group": "Cmcm", "property": "the band gap in LAK, TASK, mTASK or HLE17, semilocal stand-ins for a hybrid", "method": {"name": "a meta-GGA made for gaps, starting from the crystal as relaxed in r²SCAN+rVV10", "program": "VASP 6.6.1", "settings": {"functional": "TASK"}, "run_in": "TASK", "in_general": "Each meta-GGA is self-consistent on the ground state's structure and magnetic order, without spin–orbit coupling. In our tests against measured gaps, mean errors for s–p semiconductors and wide-gap insulators were: TASK +0.1 and −0.5 eV, mTASK +0.4 and +0.5, LAK −0.2 and −2.4, HLE17 −0.3 and −1.7, and r²SCAN −0.6 and −2.5. All were low for oxides with empty d shells, and TASK averaged −0.7 in oxides and fluorides. VASP gives the levels, and our own scripts find the band edges. Any check in GPAW calls Libxc through a wrapper of our own for LAK and HLE17, and makes some of its PAW files afresh.", "caveats": ["Our PAW files hold the 4f electrons of Er in the core, as those of a trivalent ion, so its 4f moments and levels are left out unless a method treats that shell by name."]}, "values": {"band_gap_in_TASK_in_eV": 3.55, "excess_of_the_least_direct_gap_over_the_band_gap_in_TASK_in_eV": 0.03}, "structure": {"cell": {"a": 4.092, "b": 15.799, "c": 10.8}, "sites": [["Cs", "4c", 0, 0.2587, 0.25], ["Er", "4a", 0, 0, 0], ["Zn", "4c", 0, 0.5407, 0.25], ["Se", "4c", 0, 0.946, 0.25], ["Se", "8f", 0, 0.3817, 0.5564]], "relaxed_in": "r²SCAN+rVV10", "starting_structure": "a measured one from the Crystallography Open Database"}, "notes_on_the_results": {"notes": ["Band gap in TASK, by VASP, on the structure that r²SCAN+rVV10 gave: 3.55 eV, indirect, from Γ to the zone-boundary point k = (0, 1, 0). The least direct gap is 3.58 eV, at Γ. Here k is in the reciprocal axes of the conventional cell.", "Band gap in r²SCAN+rVV10 itself, by our DFT code in the ground state: 2.57 eV, indirect, from Γ to the zone-boundary point k = (0, 1, 0)."]}, "run_times": {"this_calculation": ["VASP, TASK ground state and band-edge search (12 atoms, 48 k-points): 8.1 min on 16 vCPUs (AMD EPYC)."]}}